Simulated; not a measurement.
{"formula": "Li3CuNi2O6", "space_group": "C2/m", "property": "relaxed structure and formation energy", "method": {"name": "r²SCAN+U (U = 2.4 eV on Ni)", "program": "dft", "known_error": "On oxides and halides with a U in our tests, it missed measured formation enthalpies by 0.03 eV per atom and volumes by 1% on average. Its competing phases and elements may have used any of our builds. Put on one zero, their energies agreed within 0.13 meV per atom in nine of ten, but about one magnetic run in fifty ended in another state."}, "notes": ["A learned potential took the relaxation's first steps, and DFT finished it. No distortion of lower symmetry was looked for, except any that an order of spins or orbitals brings, so the crystal may be unstable against one.", "The hull is built from a list of measured and predicted phases of these elements, in the same method. Most of those were relaxed by a learned potential and then loosely by DFT, which in a few left the potential's cell as it was.", "The energies of the metals with a U, and of O₂, F₂ and Cl₂, each have a shift that is fitted to measured formation enthalpies.", "A label such as Li1 counts that element's sites, in the structure's order.", "The formation energy is relative to bcc Li, fcc Cu, Ni's fitted energy and O₂'s fitted energy.", "Our list of phases has no other structure of this formula, so none was compared.", "r²SCAN binds monovalent Cu in oxides too weakly against divalent Cu and the metal, by about 0.1 eV for each Cu atom in our test against measurement. So it makes Cu₂O unstable against CuO and Cu, though the real one is stable.", "Its gap is called direct or indirect in the zone of the magnetic cell, which is twice as large as the crystal's primitive cell and folds its bands.", "r²SCAN+U can choose the wrong magnetic order, or give one to a crystal that really has none."], "caution": "Some of these results are doubtful; see the notes after them.", "structure": {"cell": {"a": 12.943, "b": 2.805, "c": 5.722, "beta": 102.94}, "sites": [["Li", "2a", 0, 0, 0], ["Li", "4i", 0.3389, 0, 0.6748], ["Cu", "2c", 0, 0, 0.5], ["Ni", "4i", 0.3359, 0, 0.1643], ["O", "4i", 0.1606, 0, 0.6081], ["O", "4i", 0.1687, 0, 0.0612], ["O", "4i", 0.5013, 0, 0.2625]], "relaxed_in": "r²SCAN+U (U = 2.4 eV on Ni)", "before_relaxation": {"source": "a calculated one from the Materials Project", "space_group": "C2/m", "cell": {"a": 12.388, "b": 2.937, "c": 5.875, "beta": 104.51}, "sites": [["Li", "2a", 0, 0, 0], ["Li", "4i", 0.3316, 0, 0.6641], ["Cu", "2c", 0, 0, 0.5], ["Ni", "4i", 0.3319, 0, 0.1681], ["O", "4i", 0.1625, 0, 0.5954], ["O", "4i", 0.1752, 0, 0.0765], ["O", "4i", 0.4892, 0, 0.2564]]}}, "values": {"formation_energy_eV_per_atom": -1.434, "energy_above_hull_meV_per_atom": 25, "band_gap_eV": 0.23, "gap_is_direct": false, "least_direct_gap_eV": 0.8, "density_g_per_cm3": 4.88, "volume_Å3_per_atom": 8.44, "magnetic_order": "antiferromagnetic", "kind_of_order_is_decided_in_this_method": true, "net_moment_μB_per_formula_unit": 0.0, "dimensions_of_bonding": 3, "is_polar": false, "nearest_neighbours_Å": {"Ni–O": 1.9, "Cu–O": 1.96, "Li–O": 2.02}, "neighbours": {"Li1": "6 O (4 at 2.05 and 2 at 2.13 Å) [LiO₆ octahedron, angles 86 to 94°]", "Li2": "6 O at 2.02 to 2.25 Å [LiO₆ octahedron, uneven bonds, angles 82 to 97°]", "Cu": "6 O (4 at 1.96 and 2 at 2.03 Å) [CuO₆ octahedron]", "Ni": "6 O at 1.90 to 2.11 Å [NiO₆ octahedron, uneven bonds, angles 85 to 95°]", "O1": "2 Ni at 1.91 Å, 1 Cu at 2.03 Å and 3 Li (2 at 2.14 and 1 at 2.25 Å)", "O2": "3 Ni (2 at 1.90 and 1 at 2.11 Å) and 3 Li (2 at 2.08 and 1 at 2.13 Å)", "O3": "2 Cu at 1.96 Å, 3 Li (1 at 2.02 and 2 at 2.05 Å) and 1 Ni at 2.09 Å"}, "shortest_distances_of_other_pairs_Å": {"Li–Li": 2.81, "Cu–Cu": 2.81, "Ni–Ni": 2.81, "Li–Ni": 2.81, "Li–Cu": 2.86, "Cu–Ni": 2.89}, "lowest_mixture_of_other_formulas": [{"formula": "Li2NiO3", "space_group": "C2/m", "share_of_atoms": 0.5, "formation_energy_eV_per_atom": -1.604, "structure_is_from": "the Materials Project"}, {"formula": "LiCuO2", "space_group": "P2_1/c", "share_of_atoms": 0.333, "formation_energy_eV_per_atom": -1.354, "structure_is_from": "OQMD"}, {"formula": "NiO", "space_group": "Fm-3m", "share_of_atoms": 0.167, "formation_energy_eV_per_atom": -1.234, "structure_is_from": "the Materials Project"}], "energy_above_that_mixture_meV_per_atom": 25}, "notes_on_the_results": {"notes": ["Through its 6 O, Li1 shares edges with 6 Li, 2 Cu and 4 Ni, and corners with 4 Cu and 2 Ni. Through its 6 O, Li2 shares edges with 6 Li, 2 Cu and 4 Ni, and corners with 1 Cu and 5 Ni. Through its 6 O, Cu shares edges with 6 Li, 2 Cu and 4 Ni, and corners with 6 Li. Through its 6 O, Ni shares edges with 6 Li, 2 Cu and 4 Ni, and corners with 6 Li.", "Occupations of the d shells' natural orbitals, out of 1 for each spin, with U = 2.4 eV on Ni: Ni, majority 1.00 × 3, 0.99, 0.58 and minority 1.00, 0.99 × 2, 0.35, 0.26.", "The electrons with a U may settle in several states, and this is the lowest that a search found in this cell.", "The crystal has moments on Cu, which has no U, and in our tests on such compounds so narrow a gap in r²SCAN+U was typically a seventh of HSE06's."]}, "run_times": {"relaxation_and_ground_state": ["The learned potential PET-OMat, first guess at the structure, which DFT may not use (12 atoms): 8 s on 4 vCPUs (AMD EPYC).", "r²SCAN+U single point, 14 runs: from 7 s (12 atoms, 135 k-points, light settings) to 28 s (12 atoms, 96 k-points, spin-polarised) on 4 vCPUs (Intel Xeon), summing to 3.6 min.", "r²SCAN+U single point, 13 runs (spin-polarised): from 9 s (24 atoms, 72 k-points, light settings) to 24 s (12 atoms, 392 k-points) on 16 vCPUs (Intel Xeon), summing to 3.1 min.", "r²SCAN+U search for the lowest filling of the orbitals, 3 runs (spin-polarised, light settings): from 23 s to 49 s (both of those: 12 atoms, 30 k-points) on 4 vCPUs (Intel Xeon), summing to 95 s.", "r²SCAN+U relaxation (12 atoms, 392 k-points, spin-polarised, 8 steps): 45 s on 16 vCPUs (Intel Xeon).", "r²SCAN+U single point with band energies, 2 runs (24 atoms, 196 k-points, spin-polarised): 50 s (bands at 212 k-points) and 55 s (bands at 30 k-points) on 16 vCPUs (Intel Xeon).", "Together these used 1.8 vCPU-hours."]}}